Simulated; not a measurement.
{"material": "amorphous Hf₇₁Al₂₉ oxynitride with 30% N", "nominal_atomic_percent": {"Al": 11.1, "Hf": 27.17, "N": 18.52, "O": 43.21}, "how_its_cells_were_made": "The learned potential PET-MAD-S 1.6 cooled 6 melts of about 102 atoms (starting temperature 4000 to 4500 K) at 88 to 98 K/ps, with its pressure corrected to DFT's, to 45% of their starting temperature, and then to 300 K in a few ps. VASP, in r²SCAN+rVV10 without spin, then relaxed each glass's atoms and volume at 0 K. Springs kept the hot anions from pairing. So fast a quench leaves more disorder than a real glass has, and the composition may really crystallise or unmix.", "cell": "Number 2 of 6. One cell's values scatter about the glass's.", "atoms_in_the_cell": {"Al": 11, "Hf": 28, "N": 19, "O": 44}, "structure": {"method": "A learned potential's quench, last relaxed in r²SCAN+rVV10 by our DFT code.", "cubic_cell_side_angstrom": 10.661, "positions_angstrom": {"Al": [[0.44, 2.98, 8.18], [5.59, 5.75, 10.5], [8.93, 0.09, 3.57], [9.66, 8.57, 1.36], [6.8, 6.59, 7.93], [3.6, 5.94, 8.41], [6.72, 2.03, 4.28], [2.91, 5.71, 0.85], [8.94, 6.24, 0.58], [1.17, 7.43, 9.78], [9.6, 8.01, 4.82]], "Hf": [[4.71, 7.33, 5.39], [1.75, 0.11, 9.11], [3.24, 2.88, 0.24], [3.13, 2.73, 3.67], [6.9, 8.84, 10.52], [1.71, 8.55, 6.72], [9.15, 1.02, 10.59], [10.54, 2.5, 5.19], [7.04, 9.48, 6.03], [7.65, 4.95, 5.14], [3.12, 1.26, 6.57], [0.15, 3.9, 0.4], [1.72, 8.0, 3.4], [8.47, 3.27, 2.32], [0.93, 0.74, 2.04], [4.04, 10.16, 3.66], [6.62, 8.17, 2.96], [10.58, 5.28, 3.71], [2.36, 4.75, 5.88], [5.37, 3.79, 7.19], [7.86, 1.58, 7.24], [5.4, 0.87, 9.18], [5.36, 5.16, 2.79], [3.71, 8.71, 0.72], [9.46, 9.08, 8.39], [7.98, 4.01, 9.44], [9.94, 5.83, 7.33], [6.07, 1.0, 1.67]], "N": [[9.64, 5.02, 1.83], [0.31, 7.48, 8.1], [10.25, 2.26, 1.49], [5.35, 9.72, 1.94], [2.67, 6.41, 9.86], [5.59, 9.18, 4.68], [2.45, 9.66, 2.32], [6.67, 3.71, 3.32], [7.91, 5.18, 7.42], [6.73, 2.66, 8.55], [4.49, 4.71, 0.9], [9.24, 3.72, 4.31], [7.74, 1.24, 2.8], [7.97, 7.81, 1.38], [0.68, 4.44, 7.0], [2.7, 1.85, 1.85], [5.43, 5.65, 8.69], [1.36, 3.57, 4.35], [9.49, 6.21, 5.28]], "O": [[3.14, 6.84, 6.85], [9.62, 2.47, 6.97], [0.52, 9.92, 7.76], [4.98, 9.6, 9.87], [7.07, 0.28, 10.64], [3.77, 4.59, 3.66], [3.42, 4.34, 7.69], [7.12, 6.35, 3.77], [7.75, 0.7, 5.32], [5.49, 5.37, 5.74], [8.29, 9.08, 4.08], [3.36, 1.24, 9.44], [10.4, 7.59, 3.04], [9.85, 10.15, 2.09], [10.49, 0.86, 4.05], [2.13, 9.02, 10.02], [7.86, 2.74, 0.42], [5.41, 7.39, 0.55], [6.16, 7.74, 6.76], [3.06, 8.6, 4.9], [2.99, 10.03, 7.33], [8.83, 8.64, 6.51], [7.31, 5.4, 0.13], [5.13, 2.03, 0.24], [4.83, 7.09, 3.36], [0.56, 0.45, 10.64], [1.86, 4.39, 1.28], [1.55, 3.17, 9.67], [1.69, 6.21, 4.51], [9.68, 5.3, 9.74], [3.69, 3.08, 5.69], [2.7, 7.14, 1.81], [5.11, 1.39, 3.62], [10.53, 7.39, 0.35], [0.53, 8.75, 5.15], [1.41, 1.69, 7.43], [6.68, 10.51, 7.7], [7.68, 7.81, 8.96], [9.08, 9.48, 10.4], [6.81, 2.98, 5.84], [9.03, 0.47, 8.57], [9.75, 2.8, 9.45], [2.78, 0.82, 4.66], [4.86, 1.67, 7.35]]}}, "density": {"method": "The volume that VASP's r²SCAN+rVV10 gave after the learned potential's quench.", "known_error": "It was 4% from the measured density (root mean square) in 45 oxide glasses and dense films.", "g_per_cm3": 8.58}, "thermal_conductivity": {"method": "Calculated by the harmonic theory of Allen and Feldman, in r²SCAN+rVV10 without spin, by our plane-wave PAW DFT code. That relaxed the cell's atoms again at its volume, to 0.003 eV/Å, and found its force constants by perturbation theory, at 500 eV and Γ. They were interpolated to 4×4×4 wavevectors, with the long-ranged forces of the Born charges. A mode's diffusivity sums its couplings to the others by the heat flux, and we gave that sum's delta function a Gaussian's standard deviation of 1.2 meV, which is four spacings of the lower half of the modes. The modes have Bose–Einstein statistics, and the structure is frozen at every temperature. Anharmonicity, the long free paths of sound waves, any electrons' heat and a film's interfaces are left out.", "known_error": "It usually reads low, and it failed its check on films. For about 55 bulk oxide glasses at room temperature, it gave a median 0.8 of the measured value, and 0.65 to 1.1 for eight in ten. About a quarter of those were measured as diffusivities, which we multiplied by our own heat capacities. For 19 oxide and nitride films the median was 0.8 too, but that range was 0.5 to 1.6, and it predicted the changes between one laboratory's films no better than assuming none. In–Zn and In–Ga–Zn oxides read 0.45 to 0.75, and no oxide of Hf or Zr could be checked. Other temperatures are nearly unchecked, and the cold values can be much lower still, as Si₃N₄'s was at 100 K.", "cautions": ["Some of these results are doubtful; see the notes after them."], "at_300_k_w_per_m_k": 0.835, "along_x_y_and_z_at_300_k_w_per_m_k": [0.897, 0.809, 0.801], "by_temperature_w_per_m_k": {"100 K": 0.376, "150 K": 0.535, "200 K": 0.664, "250 K": 0.763, "300 K": 0.835, "400 K": 0.929, "500 K": 0.982, "600 K": 1.01}, "notes_on_the_results": {"cautions": ["In this cell, the Bragg reflections are near or over our limit for a glass, so there may be some crystalline order."]}}, "dielectric_response": {"method": "Perturbation theory in r²SCAN+rVV10 by our DFT code, on a shifted 2×2×2 mesh, with the ions' part from the harmonic modes at Γ. One soft mode can dominate that part in a cell.", "known_error": "These weren't themselves checked against measurements. In 356 oxide cells both constants were a median 2% above those of a method in VASP, whose static constant erred by about 25% against measured oxides. That one was 1.6 to 1.8 times too high for five of nine films with much La or Zr, and only 0.4 to 0.6 of the four highest measured constants, those of Nb₂O₅, SrTa₂O₆, LaLuO₃ and a bismuth borate.", "electronic_dielectric_constant": 4.94, "static_dielectric_constant": 20.8, "mean_born_charges_e": {"Al": 2.96, "Hf": 4.79, "N": -3.01, "O": -2.49}}, "run_times": ["r²SCAN+rVV10 relaxation, perturbation theory with a field and Allen–Feldman sums in our DFT code (102 atoms): 818 s on 16 vCPUs (AMD EPYC)."]}